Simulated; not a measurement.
{"formula": "MnAl6", "space_group": "Cmcm", "property": "dilute substitutional solute", "of": {"solute": "Au"}, "method": {"name": "r²SCAN supercell, relaxed in a fixed cell and corrected for its strain", "program": "dft", "known_error": "In pure non-magnetic metals, plain r²SCAN missed 22 measured heats of solution by 0.13 eV on average and up to 0.5, 32 changes of volume by 0.6 Å³ and up to 3.8, with transition metals' the worst, and 18 bindings with a vacancy by 0.07 eV and up to 0.2, and all three heats at saturation were 0.3 to 0.7 eV too high; no compound was checked; no magnet was checked in this functional."}, "notes": ["One atom of Au took the place of one of Al or Mn in an antiferromagnetic supercell of 56 atoms that repeats every 9.9 Å, and the atoms were relaxed in the fixed cell. Each of four unlike sites was calculated.", "An element's sites are numbered in the order in which the structure lists them.", "The remaining notes are on the crystal's structure and ground state.", "r²SCAN can give a metal moments that are too large, or that the real one lacks, and can choose the wrong order."], "structure": {"cell": {"a": 7.502, "b": 6.427, "c": 8.816}, "sites": [["Mn", "4c", 0, 0.0382, 0.25], ["Al", "8e", 0.1748, 0, 0], ["Al", "8f", 0, 0.3582, 0.1001], ["Al", "8g", 0.1834, 0.711, 0.25]], "relaxed_in": "r²SCAN", "starting_structure": "a calculated one from the Materials Project"}, "values": {"replaces": "Al", "site": ["Al", "8f", 0, 0.3582, 0.1001], "heat_of_solution_from_its_element_eV": -0.42, "chemical_potential_of_the_replaced_atom_for_that_heat_from_its_element_eV": 0.0, "heat_of_solution_at_saturation_eV": 1.03, "change_of_volume_Å3_per_solute_atom": 4.9}, "ground_state": {"method": "r²SCAN", "program": "dft", "energy_above_hull_meV_per_atom": 16, "magnetic_order": "antiferromagnetic"}, "notes_on_the_results": {"notes": ["Its heat of solution on Al2 is −0.42 eV, counted from fcc Au (space group Fm-3m), so dissolving it gives off heat. That is for the growth of the host that favours the solute most, with a chemical potential, counted from the element at 0 K, of 0.00 eV for Al, in equilibrium with elemental Al. The heat would be −0.37 eV on Mn, −0.27 eV on Al1 and 0.26 eV on Al3, in the growth that favours each. At saturation the heat on Al2 is 1.03 eV, with chemical potentials, counted from the elements at 0 K, of −1.45 eV for Au and 0.00 eV for Al, in equilibrium with elemental Al and solid AuAl₂ from the Materials Project. The higher the heat at saturation, the less dissolves.", "With the Au on Al2, relaxing moves the nearest atoms: 1 Mn by 0.07 Å outwards; 8 Al by between 0.11 Å inwards and 0.05 Å outwards. The Au ends 0.27 Å off the site, and as nearest neighbours has 10 Al at 2.47 to 2.93 Å and 1 Mn at 2.70 Å. By the cell's stress and the host's bulk modulus, each atom of Au would swell the crystal by 4.9 Å³, or 32% of a mean atom's volume. The Au itself has next to no moment. The cell has a net moment of 0.49 μB.", "On Mn the Au would change the volume by +6.1 Å³, and has 10 Al at 2.59 to 2.79 Å. On Al1 it would change the volume by +5.0 Å³, and has 9 Al at 2.60 to 2.86 Å and 2 Mn at 2.78 Å. On Al3 it would change the volume by +5.8 Å³, and has 2 Mn at 2.66 to 2.79 Å and 9 Al at 2.66 to 2.97 Å.", "No site between the atoms was calculated. Each cell was relaxed again after the Au had been pushed 0.3 Å off its place, so that no symmetry could hold it. That gained no more than 0.02 eV. A lower form may still have been missed. Zero-point motion and the entropy of vibrations are left out."]}, "run_times": {"this_property": ["Choice of a supercell: 2 s on 16 vCPUs (Intel Xeon).", "r²SCAN single point (14 atoms, 768 k-points, spin-polarised): 29 s on 16 vCPUs (AMD EPYC).", "r²SCAN single point, 6 runs (spin-polarised): from 30 s (14 atoms, 768 k-points) to 5.2 min (56 atoms, 192 k-points) on 16 vCPUs (AMD EPYC), summing to 16 min.", "r²SCAN relaxation in a fixed cell, 12 runs (56 atoms, 3×3×3 k-mesh, spin-polarised): from 39 s (4 steps) to 89 s (6 steps) on 16 vCPUs (AMD EPYC), summing to 13 min.", "Together these used 7.9 vCPU-hours.", "Its runs, timed or not, include those on the perfect crystal, but not any shared ones behind its elements' energies and its competing phases."]}}